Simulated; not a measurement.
{"formula": "Ti3VS6", "space_group": "R-3", "property": "magnetic ground state among collinear orders", "method": {"name": "r²SCAN", "program": "dft", "known_error": "On metals of V to Ni other than oxides and halides in our tests, it told rightly whether a magnet has a net moment or is an antiferromagnet in 82 of 96, made strong magnets' net moments 14% too large on average, and gave moments to 13 of 22 that have no magnetic order. Its competing phases and elements may have used any of our builds. Put on one zero, their energies agreed within 0.13 meV per atom in nine of ten, but about one magnetic run in fifty ended in another state."}, "notes": ["The moments are spins alone, and a site's is that within a sphere whose radius is about 0.4 of its atom's shortest bond.", "A label such as Ti1 counts that element's sites, in the structure's order.", "Plain r²SCAN's moments in the antiferromagnetic metals that we tested were about right where the measured ones are large, but 1 to 2 μB too high where those are about 2 μB or less. Plain r²SCAN also gives moments, small or large, to many metals that have no magnetic order.", "Without a U, r²SCAN can turn an insulating sulfide or selenide with moments into a metal, as r²SCAN did GaV₄S₈ in our tests, though most such metals had no gap in HSE06 either."], "caution": "Some of these results are doubtful; see the notes after them.", "structure": {"cell": {"a": 5.921, "c": 17.581}, "sites": [["Ti", "3a", 0, 0, 0], ["Ti", "6c", 0, 0, 0.3298], ["V", "3b", 0, 0, 0.5], ["S", "18f", 0.003, 0.3381, 0.2509]], "relaxed_in": "r²SCAN", "starting_structure": "a calculated one from the Materials Project"}, "values": {"magnetic_order": "antiferromagnetic", "kind_of_order_is_decided_in_this_method": true, "net_moment_μB_per_formula_unit": 0.0, "site_moments_μB": {"Ti1": [0.37, -0.37], "Ti2": [0.05, -0.05], "V": [1.99, -1.99]}, "list_of_orders": [{"order": "the ground state's order (spins opposed in 2/3 of the V–V pairs at 5.91 Å and 2/3 at 6.78 Å)", "energy_meV_per_magnetic_atom": -12.0}, {"order": "spins opposed in none of the V–V pairs at 5.91 Å and all at 6.78 Å (no moment on Ti)", "energy_meV_per_magnetic_atom": -9.9}, {"order": "parallel spins (no moment on Ti)", "energy_meV_per_magnetic_atom": 0}, {"order": "spins opposed in 2/3 of the V–V pairs at 5.91 Å and 1/3 at 6.78 Å (no moment on Ti)", "energy_meV_per_magnetic_atom": 3.7}]}, "ground_state": {"method": "r²SCAN", "program": "dft", "energy_above_hull_meV_per_atom": 0}, "notes_on_the_results": {"notes": ["By their coarse meshes of k-points, the list's energies can be several meV off.", "Spins are opposed in 2/3 of the V–V pairs at 5.92 Å and in 2/3 at 6.78 Å. The spins form alternating (012) layers, 4.4 Å apart.", "This is the lowest state found from seven collinear starts. The list's distances and energies, per V, are from rougher runs with fewer k-points, on the structure relaxed from parallel spins. With the two compared states relaxed and with the full k-points, this state lies 11.8 meV per V below parallel spins. The list leaves out the state without moments, which lies at +1045.", "In its magnetic order, a distortion strains the crystal by up to 0.3% and shifts atoms by up to 0.03 Å, which is averaged out in the structure that is given."]}}